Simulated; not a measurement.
{"property": "capture of carriers at a defect's level", "host": "wurtzite AlN", "formula": "AlN", "space_group": "P6_3mc", "defect": "S on a site of N next to Ti on a site of Al", "symbol": "S_N–Ti_Al", "level": "(+1/0)", "series": ["Capture at the levels of S_N–Ti_Al in wurtzite AlN", "Capture at the (+1/0) level of S_N in wurtzite AlN, alone and with a neighbouring defect", "Capture at the (+1/0) level of Ti_Al in wurtzite AlN, alone and with a neighbouring defect"], "method": "Every value is calculated by DFT, and not measured, in our plane-wave PAW DFT code. Each is under its method's name: the screened hybrid HSE06; DD-r²SCAN, which is r²SCAN with a share of 1/ε∞ = 0.236 of unscreened exact exchange; the middle-range hybrid HISS; or plain r²SCAN, whose gap is too narrow. The cell has 160 sites, on r²SCAN's lattice, with one mean-value k-point and smooth cutoffs centred on 480 eV (HSE06 and HISS) and 510 eV (DD-r²SCAN and r²SCAN). Each charge's start came from a search of many sites, shapes and spins in r²SCAN and HSE06, on an earlier build. HSE06 relaxed those starts. To find two states that a downhill path joins, one charge's structure is then given the other charge and relaxed. Each method relaxed both states at those spins, and followed each along the line through the minima, with closed shells kept unpolarised. Lower electronic states were searched for at both minima's structures, and not at the other points. The points take a looser SCF tolerance than the default, which moved a test's energy by under 0.2 meV. Where the carrier leaves its orbital on the defect, the difference of the two curves is extended as a straight line. Levels have Kumagai and Oba's correction (Phys. Rev. B 89, 195205), and count from that method's own band edges. The ions beyond the cell are added, as a second vibration that a point charge displaces, to the relaxation energies, Huang–Rhys factors, light, barriers and cross-sections. Cross-sections follow Alkauskas, Yan and Van de Walle (Phys. Rev. B 90, 075202), on each method's anharmonic curves. All take HSE06's electron–phonon coupling with the bands within 26 meV of the edge, uncorrected for the cell's charge, and a point charge's Sommerfeld factor at HSE06's harmonic mean mass. That analysis is by our own code. There is no spin–orbit coupling, dispersion term, vibrational entropy or narrowing of the gap by vibrations.", "lab_check": {"result": "This kind missed most of the marks that were set before it was compared with measurements. Only its levels passed. The figures are HSE06's, mostly for Si, Ge and GaN, and no gate oxide or silicon nitride was checked.", "levels": "Passed in HSE06 and DD-r²SCAN, and missed in the other two. 55 of 57 were found, and missed by 0.13 eV on average (10% of the gap), and by up to 0.67. DD-r²SCAN's missed by 0.13, HISS's by 0.18 and r²SCAN's by 0.28. Differences within a host missed by 0.14 eV, which is 90% of their mean size, though those over 0.2 eV had the right sign in 93% of pairs. The only three in oxides (Ga₂O₃ and ZnO) were all about 0.4 eV too shallow (34 to 71% of their depth). HSE06's gaps of GaN and AlN are 8% too narrow, and the other hybrids' 5 to 16% too wide. Oxides' gaps may be further off.", "relaxation_energies": "Missed. 20 were too large by 0.17 eV on average (53% of the measured mean), as an offset and not a factor, and the other hybrids' were larger still. In GaN about 0.07 eV of that comes from how the measured ones are defined. Changes within a host were good to 28%, and those over 0.1 eV had the right sign in 96% of pairs. Ten phonon energies were 37% too low, largely as they leave out the ions beyond the cell.", "light": "Missed. All 16 energies were too low, by 0.45 eV on average (17%; DD-r²SCAN's missed by 12% and HISS's by 11%) and by up to 1.3 in ZnO, though changes over 0.2 eV within a host all had the right sign. Ten widths in GaN were within 11% on average, but their order was unreliable.", "cross_sections": "Missed badly. 30 of 44 got a value. The 16 that release under three times their relaxation energy were off by a median factor of 10, and by up to 10⁵. The other 14 were off by a median factor of about 6,000, and by up to 10¹⁰ or more, nearly all too low, as were all 7 at attractive centres.", "barriers": "Missed. The cross-sections' own had a value for only 11, which missed by 0.02 eV on average, or as much as their size. Of the 16 classical barriers on the curves, 8 were under 0.1 eV, and the rest were 0.12 to 2.3 eV. So a high barrier or a small cross-section here doesn't show that the real capture is slow."}, "known_error": "A random sample, of 69 levels of 25 defects, was repeated in HSE06 in a cell about twice as large, at one k-point. In gaps over 2 eV the levels moved by 0.3% of the gap on average, the relaxation energies by 1.5% of their mean and the barriers by 5% of theirs. In narrower gaps those were 1.3%, 7% and 27%, the last mostly in a few cases. Cross-sections typically moved under twofold, but at worst by over 10⁵ (in Ge). By the later, fuller set of those repeats, about one in nine distances between the minima, and one in seven Huang–Rhys factors, moved by 10% or more. Searching 26 crossings in all coordinates changed their barriers by about 20% of their mean, and lowered 5 by over 0.1 eV. In a small cell, VASP's HSE06 repeated 172 sums of the two relaxation energies to 0.3% of their mean in the wider gaps, and to 0.5% in the narrower. In one more it ended in another electronic state, and was 55% higher. A barrier that rests on an extended curve is rough. Searching 61 defects again, with three times the random moves, found a lower state at 7 of their 183 stable charges (4%).", "definitions": "Q is the mass-weighted distance along the straight line from the higher charge's minimum (x = 0) to the lower's (x = 1). A charge's relaxation energy is its energy at the other's structure above its own minimum. Its phonon energy is from the cell's curvature along Q about that minimum, and its Huang–Rhys factor counts the phonons in its relaxation. A barrier on the curves is the least classical energy at which the two states meet, with the carrier at its band's edge. Tunnelling or a crossing off the line can make a real activation energy far lower, and a repulsive centre's field adds to it. Marcus's is (released − λ)²/4λ, for the mean relaxation energy λ, where the two are within twofold. A capture is inverted if it releases more than the final charge's relaxation energy. Light's energies are vertical ones, between the level and that band's edge. They're given where they lie in the gap and both charges keep the carrier on the defect, and don't show that it glows. A width is at half height, for a Gaussian. It takes one vibration along the line for all those in the cell, and so is narrower than they would give wherever soft and stiff ones both take part. A cross-section is for direct capture by many phonons alone, into one final structure, and is the coefficient over √(3kT/m), with the density-of-states mass. It leaves out capture through excited or hydrogen-like states, other vibrations, Auger capture and light, so a real one can be far larger. The carrier is taken to be in its band, though many oxides trap holes by themselves. A host's atom between the sites, with an empty site beside it, has sometimes just swung aside by about 1 Å, with its bonds whole. A small v is a vacancy.", "notes_with_values_in_HSE06_unless_they_name_another_method": ["Some of these results are doubtful; see the notes after them."], "band_gap_eV": {"HSE06": 5.59, "DD-r²SCAN": 6.65, "HISS": 6.62, "r²SCAN": 4.91}, "level_above_valence_band_eV": {"HSE06": 4.01, "DD-r²SCAN": 4.47, "HISS": 4.43, "r²SCAN": 3.47}, "distance_between_the_minima_u½Å": {"HSE06": 0.86, "DD-r²SCAN": 0.87, "HISS": 0.87, "r²SCAN": 0.87}, "longest_move_of_an_atom_Å": {"HSE06": 0.08, "DD-r²SCAN": 0.09, "HISS": 0.09, "r²SCAN": 0.08}, "part_of_each_relaxation_energy_from_ions_beyond_the_cell_eV": 0.2, "states": [{"charge": 1, "net_spin_μB": 1, "structure_in_HSE06": "One Ti lies 0.59 Å from a 4-fold site of Al, with 4 N at 1.91 to 2.38 Å and 1 S at 2.36 Å. One S lies on a 4-fold site of N, with 3 Al at 2.21 Å and 1 Ti at 2.36 Å. Those two atoms are 2.36 Å apart.", "relaxation_energy_eV": {"HSE06": 0.65, "DD-r²SCAN": 0.7, "HISS": 0.73, "r²SCAN": 0.61}, "phonon_energy_meV": {"HSE06": 73, "DD-r²SCAN": 76, "HISS": 79, "r²SCAN": 69}, "Huang_Rhys_factor": {"HSE06": 7.9, "DD-r²SCAN": 8.3, "HISS": 8.5, "r²SCAN": 7.7}}, {"charge": 0, "net_spin_μB": 2, "structure_in_HSE06": "One Ti lies 0.59 Å from a 4-fold site of Al, with 4 N at 2.04 to 2.42 Å and 1 S at 2.35 Å. One S lies on a 4-fold site of N, with 3 Al at 2.20 Å and 1 Ti at 2.35 Å. Those two atoms are 2.35 Å apart.", "relaxation_energy_eV": {"HSE06": 0.64, "DD-r²SCAN": 0.69, "HISS": 0.72, "r²SCAN": 0.6}, "phonon_energy_meV": {"HSE06": 69, "DD-r²SCAN": 71, "HISS": 74, "r²SCAN": 65}, "Huang_Rhys_factor": {"HSE06": 8.1, "DD-r²SCAN": 8.6, "HISS": 8.8, "r²SCAN": 7.9}}], "electron_capture": {"reaction": "S_N–Ti_Al(+1) + e⁻ → S_N–Ti_Al(0)", "centre": "attractive", "energy_released_eV": {"HSE06": 1.58, "DD-r²SCAN": 2.18, "HISS": 2.18, "r²SCAN": 1.44}, "Marcus's_barrier_eV": {"HSE06": 0.34, "DD-r²SCAN": 0.8, "HISS": 0.74, "r²SCAN": 0.29}, "emitted_light_eV": {"HSE06": 0.95, "DD-r²SCAN": 1.49, "HISS": 1.47, "r²SCAN": 0.84}, "its_width_at_0_K_eV": {"HSE06": 0.54, "DD-r²SCAN": 0.57, "HISS": 0.58, "r²SCAN": 0.52}, "absorbed_light_that_frees_the_carrier_eV": {"HSE06": 2.24, "DD-r²SCAN": 2.87, "HISS": 2.91, "r²SCAN": 2.05}, "doubts_on_the_cross_section": "The coupling is that of one of several orbitals of nearly the same energy, so the carrier's own may differ. An attractive centre often captures much faster through its hydrogen-like states.", "direct_multiphonon_cross_section_at_300_K_cm²": {"HSE06": 1.7e-18, "DD-r²SCAN": 6.1e-21, "HISS": 1.3e-20, "r²SCAN": 3.8e-18}, "its_range_among_the_hybrids_in_decades": 2.4, "in_HSE06": {"coupling_eV_per_u½Å": 0.0053, "coupling_taken_at": "S_N–Ti_Al(0)", "Sommerfeld_factor_at_300_K": 11.0, "coefficient_at_300_K_cm³_per_s": 3.6e-11, "cross_section_cm²": {"150 K": 2.7e-18, "450 K": 1.8e-18}, "its_activation_energy_near_300_K_eV": -0.01}}, "hole_capture": {"reaction": "S_N–Ti_Al(0) + h⁺ → S_N–Ti_Al(+1)", "centre": "neutral", "energy_released_eV": {"HSE06": 4.01, "DD-r²SCAN": 4.47, "HISS": 4.43, "r²SCAN": 3.47}, "barrier_rests_on_an_extended_curve_in": "HSE06, DD-r²SCAN, HISS and r²SCAN", "barrier_on_the_curves_eV": {"HSE06": "over 2.5", "DD-r²SCAN": "over 2.5", "HISS": "over 2.5", "r²SCAN": "over 2.5"}, "Marcus's_barrier_eV": {"HSE06": "over 2.5", "DD-r²SCAN": "over 2.5", "HISS": "over 2.5", "r²SCAN": "over 2.5"}, "emitted_light_eV": {"HSE06": 3.36, "DD-r²SCAN": 3.77, "HISS": 3.7, "r²SCAN": 2.86}, "its_width_at_0_K_eV": {"HSE06": 0.55, "DD-r²SCAN": 0.57, "HISS": 0.59}, "absorbed_light_that_frees_the_carrier_eV": {"HSE06": 4.65, "DD-r²SCAN": 5.16, "HISS": 5.15, "r²SCAN": 4.07}, "doubts_on_the_cross_section": "In HSE06 the capture releases over three times its relaxation energy, where one vibration gives far too little, and other routes usually take over.", "direct_multiphonon_cross_section_at_300_K_cm²": {"HSE06": "under 1e-24", "DD-r²SCAN": "under 1e-24", "HISS": "under 1e-24", "r²SCAN": "under 1e-24"}, "in_HSE06": {"coupling_eV_per_u½Å": 0.027, "coupling_taken_at": "S_N–Ti_Al(+1)", "Sommerfeld_factor_at_300_K": 1.0}}, "agreement_between_methods": {"the_level_lies": {"in the gap's upper half": "HSE06, DD-r²SCAN, HISS and r²SCAN"}, "the_lower_barrier_on_the_curves_is": {"the electron's": "HSE06, DD-r²SCAN, HISS and r²SCAN"}, "the_electron's_capture_is": {"inverted": "HSE06, DD-r²SCAN, HISS and r²SCAN"}, "the_hole's_capture_is": {"inverted": "HSE06, DD-r²SCAN, HISS and r²SCAN"}, "range_of_λ_among_the_hybrids_as_percent_of_its_mean": 12}, "atoms_in_HSE06": {"orbital_that_takes_the_carrier": "By Löwdin's projections at x = 0.5 and one k-point, which can make like atoms differ, it has 79% on Ti1 (mostly d), and 1% on the half of the atoms that is furthest from the defect.", "bonds_and_near_distances_that_change_most_Å_from_+1_to_0": ["N1–Ti1 1.914 → 2.041", "N4–Al5 1.984 → 1.932", "Al4–N1 1.906 → 1.855", "N2–Ti1 1.990 → 2.038", "N4–Ti1 2.376 → 2.423", "N3–Ti1 1.993 → 2.037"], "columns": "atom | place at x = 0, in Å from the defect's middle | move to x = 1, in Å | moments at x = 0 and 1, in μB | Bader charges likewise", "nearest_atoms": ["Ti1 | 0.00 -0.03 -1.18 | 0.00 0.06 0.00 | 0.78 1.38 | 1.81 1.48", "S1 | 0.00 0.03 1.18 | 0.00 0.00 -0.01 | 0.03 0.09 | -1.62 -1.70", "N1 | 0.00 -1.94 -1.28 | 0.00 -0.06 -0.01 | -0.01 0.04 | -2.26 -2.38", "N2 | 1.68 1.03 -1.28 | 0.07 0.03 -0.01 | 0.03 0.04 | -2.31 -2.38", "N3 | -1.69 1.02 -1.28 | -0.07 0.03 -0.01 | 0.03 0.04 | -2.31 -2.38", "Al1 | 1.78 1.07 1.98 | -0.01 -0.01 -0.01 | 0.01 0.02 | 2.46 2.46", "Al2 | -1.78 1.07 1.98 | 0.01 -0.01 -0.01 | 0.01 0.02 | 2.46 2.46", "Al3 | 0.00 -2.03 1.98 | 0.00 0.02 -0.01 | 0.00 0.02 | 2.46 2.46", "N4 | 0.00 0.03 -3.55 | 0.00 0.00 -0.05 | 0.01 0.04 | -2.45 -2.49", "Al4 | 0.00 -1.87 -3.19 | 0.00 0.02 0.05 | 0.01 0.04 | 2.48 2.48", "Al5 | 0.00 0.04 -5.54 | 0.00 0.00 0.00 | 0.00 0.01 | 2.48 2.48"]}, "curves_in_HSE06": {"columns": "x | Q in u½Å | the cell's energy in eV above its own minimum, of S_N–Ti_Al(+1) | of S_N–Ti_Al(0). Brackets mark a point that the curve leaves out, as one charge's electrons are changing their state there or before it, and a dash one that wasn't obtained.", "points": ["-2.17 | -1.87 | 2.621 | (4.483)", "-1.63 | -1.40 | 1.417 | 3.202", "-1.09 | -0.94 | 0.615 | 1.995", "-0.55 | -0.47 | 0.148 | 1.067", "0.00 | 0.00 | 0.000 | 0.436", "0.25 | 0.22 | 0.030 | 0.243", "0.50 | 0.43 | 0.116 | 0.107", "0.75 | 0.65 | 0.258 | 0.026", "1.00 | 0.86 | 0.452 | 0.000", "1.57 | 1.36 | (0.995) | 0.135", "2.21 | 1.91 | – | 0.592", "2.88 | 2.48 | – | 1.392", "3.59 | 3.10 | – | 2.591"]}, "host_crystal": {"primitive_cell_Å": ["3.1071 0.0000 0.0000", "-1.5536 2.6908 0.0000", "0.0000 0.0000 4.9789"], "supercell_matrix": [[-4, 0, 0], [1, -2, 2], [2, 5, 0]], "nearest_image_Å": 12.4, "means_over_directions_in_r²SCAN": {"optical_permittivity": 4.24, "static_permittivity": 8.23, "mean_longitudinal_optical_phonon_meV": 113}, "masses_of_one_band_and_valley_in_HSE06": {"electron": {"density_of_states": 0.3, "harmonic_mean": 0.3}, "hole": {"density_of_states": 1.6, "harmonic_mean": 0.64}}}, "notes_on_the_results": {"notes_with_values_in_HSE06_unless_they_name_another_method": ["In r²SCAN the carrier changes its orbital on the defect between the minima. The curves keep to one orbital, so barriers beyond that change are less sure."]}, "run_times": ["HSE06 relaxation and search for lower electronic states in our DFT code, 3 runs (160 atoms): 19 to 42 s each on one H100.", "HSE06 in our DFT code: both charges' relaxations, the points of both curves, and the searches for lower electronic states (160 atoms): 183 s on one H100.", "HSE06 relaxation of the perfect supercell, and band edges in the primitive cell, in our DFT code (160 atoms): 16 s on one H200.", "HSE06 electron–phonon couplings with the band edges in our DFT code (160 atoms): 120 s on one H100.", "DD-r²SCAN in our DFT code: both charges' relaxations, the points of both curves, and the searches for lower electronic states (160 atoms): 240 s on one H100.", "DD-r²SCAN relaxation of the perfect supercell, and band edges in the primitive cell, in our DFT code (160 atoms): 17 s on one H200.", "HISS in our DFT code: both charges' relaxations, the points of both curves, and the searches for lower electronic states (160 atoms): 280 s on one H100.", "HISS relaxation of the perfect supercell, and band edges in the primitive cell, in our DFT code (160 atoms): 34 s on one H200.", "r²SCAN in our DFT code: both charges' relaxations, the points of both curves, and the searches for lower electronic states (160 atoms): 905 s on 32 vCPUs (AMD EPYC 9755).", "r²SCAN relaxation of the perfect supercell, and band edges in the primitive cell, in our DFT code (160 atoms): 12 s on one H200."]}